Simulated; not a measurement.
{"formula": "LiGaCr4Se8", "space_group": "F-43m", "property": "refractive index and optical absorption", "method": {"name": "r²SCAN by independent particles, moved to HSE06's gap, without excitons, local fields, phonons or spin–orbit coupling", "program": "dft", "known_error": "We have no test on magnets, and in our tests on 54 other crystals with direct gaps over 1.2 eV, it missed the refractive index measured below the gap by 3% on average."}, "notes": ["In a magnet one shift for all transitions is crude, and those within an ion's own shell, which colour many such crystals, are missing.", "HSE06 can open a false gap in a magnetic chalcogenide, pnictide or intermetallic compound of V, Cr, Fe, Co or Ni that is really a metal, or make a real gap far too wide: in one of our tests three times the measured one.", "The onsets share the error of HSE06's gap. In our tests on 44 magnetic insulators of 3d metals, HSE06 missed the measured gap, mostly an edge of absorption, by 0.7 eV on average, and was usually too wide.", "The remaining notes are on the crystal's structure and ground state.", "r²SCAN can choose the wrong magnetic order, or give one to a crystal that really has none."], "caution": "Some of these results are doubtful; see the notes after them.", "structure": {"cell": {"a": 10.572}, "sites": [["Li", "4a", 0, 0, 0], ["Ga", "4c", 0.25, 0.25, 0.25], ["Cr", "16e", 0.6295, 0.6295, 0.6295], ["Se", "16e", 0.3839, 0.3839, 0.3839], ["Se", "16e", 0.8646, 0.8646, 0.8646]], "relaxed_in": "r²SCAN", "starting_structure": "a calculated one, made by putting other elements into a structure from the Materials Project or the Crystallography Open Database and relaxing it with the learned potential PET-OMat"}, "values": {"refractive_index_at_long_wavelengths": 3.05, "electronic_permittivity": 9.31, "refractive_index_at_589_nm": 3.28, "abbe_number": null, "onset_of_direct_absorption_at_1_per_μm_eV": 1.54, "onset_above_band_gap_eV": 0.85, "onset_of_direct_absorption_at_10_per_μm_eV": 1.92, "direct_absorption_at_589_nm_per_μm": 17, "efficiency_of_an_ideal_solar_cell_0.5_μm_thick_by_direct_absorption_percent": 13.4}, "ground_state": {"method": "r²SCAN", "program": "dft", "energy_above_hull_meV_per_atom": 0, "magnetic_order": "ferromagnetic"}, "notes_on_the_results": {"notes": ["Every transition is moved up by 0.44 eV, which makes the least direct gap 0.88 eV, as in HSE06. The band gap in HSE06 is 0.69 eV, and without a phonon or the flip of a spin nothing is absorbed between the two.", "The transition across r²SCAN's least direct gap, at Γ, is weak: its Kane energy 2|p|²/m is 0.95 eV, as a mean over polarisations. That is summed over the 3 transitions within about 0.03 eV of the lowest. The first transition at that point whose mean Kane energy is 1 eV or more lies 0.93 eV higher.", "Direct absorption that is under 1 per μm, but can still matter in a thick piece, begins at the least direct gap of 0.88 eV.", "Up to 8 eV, the mean ε₂, smoothed by 0.1 eV, has peaks of 9.6 at 3.7 eV and 10 at 4.8 eV.", "Light of 589 nm lies above the direct gap, so the index there is the real part of a complex one, which we haven't tested and which can change fast with the wavelength. The index doesn't rise from 656 nm to 486, where it is 3.79 and 3.50, so it has no Abbe number.", "Sunlight (AM1.5G) offers 60.9 mA/cm² above the band gap of 0.69 eV, of which a film 500 nm thick on a mirror, with no reflection at its front, absorbs 36.4 by direct transitions. With only the radiative loss of a perfect absorber with that gap, a film's efficiency would be 13.4%.", "The remaining notes are on the crystal's structure and ground state.", "The gap depends on the magnetic order: on the k-points of the final runs in r²SCAN, an order with opposed spins at +2.0 meV per Cr has a gap about 0.6 eV wider than the given order's.", "Without a U, the gap in r²SCAN of a compound with moments on an open d shell can be several times too narrow."]}, "run_times": {"this_property": ["HSE06 single point with band energies, 2 runs (14 atoms, 3×3×3 k-mesh, bands at 3 k-points, spin-polarised): 37 to 43 s each on 16 vCPUs (AMD EPYC).", "PBEsol+U single point, 6 runs (14 atoms, 2×2×2 k-mesh, spin-polarised): 9 to 16 s each on 4 vCPUs (Intel Xeon), summing to 80 s.", "PBEsol+U search for the lowest filling of the orbitals (14 atoms, 2×2×2 k-mesh, spin-polarised, light settings): 11 s on 4 vCPUs (Intel Xeon).", "r²SCAN single point with independent-particle optics (14 atoms, 128 k-points, 183 bands, k·p interpolation between the k-points, spin-polarised): 2.2 min on 4 vCPUs (Intel Xeon).", "r²SCAN single point with independent-particle optics (14 atoms, 128 k-points, 1 k-point for the optics, 38 empty bands, spin-polarised): 1.7 min on 4 vCPUs (Intel Xeon).", "Together these used 43 vCPU-minutes."]}}